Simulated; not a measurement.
{"formula": "Sc2TiSi2", "space_group": "P4/mbm", "property": "magnetic ground state among collinear orders", "method": {"name": "r²SCAN", "program": "dft", "known_error": "On metals with no moment on V to Ni or in an f shell in our tests, it told rightly whether a magnet has a net moment or is an antiferromagnet in 4 of 7, gave moments to 7 of 18 that have no magnetic order, and made weak magnets' moments several times too large. Its competing phases and elements may have used any of our builds. Put on one zero, their energies agreed within 0.13 meV per atom in nine of ten, but about one magnetic run in fifty ended in another state."}, "notes": ["The moments are spins alone, and a site's is that within a sphere whose radius is about 0.4 of its atom's shortest bond.", "r²SCAN can give a metal moments that are too large, or that the real one lacks, and can choose the wrong order."], "caution": "Some of these results are doubtful; see the notes after them.", "values": {"magnetic_order": "antiferromagnetic", "kind_of_order_is_decided_in_this_method": true, "net_moment_μB_per_formula_unit": 0.0, "site_moments_μB": {"Ti": [1.22, -1.22]}, "list_of_orders": [{"order": "the ground state's order (spins opposed in all of the Ti–Ti pairs at 3.92 Å, none at 4.81 Å and none at 6.81 Å)", "energy_meV_per_magnetic_atom": -62}, {"order": "parallel spins", "energy_meV_per_magnetic_atom": 0}, {"order": "spins opposed in all of the Ti–Ti pairs at 3.92 Å, half at 4.81 Å and half at 6.81 Å", "energy_meV_per_magnetic_atom": 3.8}, {"order": "spins opposed in none of the Ti–Ti pairs at 3.92 Å, half at 4.81 Å and all at 6.81 Å (0.9 μB on Ti)", "energy_meV_per_magnetic_atom": 31}]}, "structure": {"cell": {"a": 6.82, "c": 3.915}, "sites": [["Sc", "4g", 0.177, 0.677, 0], ["Ti", "2b", 0, 0, 0.5], ["Si", "4h", 0.3764, 0.8764, 0.5]], "relaxed_in": "r²SCAN", "starting_structure": "a calculated one from the Alexandria database"}, "ground_state": {"method": "r²SCAN", "program": "dft", "energy_above_hull_meV_per_atom": 62}, "notes_on_the_results": {"notes": ["By their coarse meshes of k-points, the list's energies can be several meV off.", "Spins are opposed in all of the Ti–Ti pairs at 3.91 Å and in none at 4.82 Å. The spins form alternating (001) layers, 3.9 Å apart.", "This is the lowest state found from nine collinear starts. The list's distances and energies, per Ti, are from rougher runs with fewer k-points, on the structure relaxed from parallel spins. With the two compared states relaxed and with the full k-points, this state lies 62 meV per Ti below parallel spins. The list leaves out further states, from +33 up."]}}